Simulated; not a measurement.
{"formula": "C2H8NO3P", "space_group": "P2_12_12_1", "property": "spin–orbit splittings at the band edges", "method": {"name": "r²SCAN with spin–orbit coupling", "program": "dft", "known_error": "In our tests on 11 semiconductors with no atom heavier than tellurium, r²SCAN's split-off energies were typically 5% under the measured ones (in Carrier and Wei, arXiv:cond-mat/0403409), while its gaps are usually too narrow, and its spin splittings have had only one test against measurement (Sakano et al., arXiv:1205.3005)."}, "notes": ["The bands, and so the gap, were made self-consistent with spin–orbit coupling, with no atom moved.", "Coordinates of k are in the reciprocal axes of the conventional cell.", "The remaining notes are on the crystal's structure and ground state.", "In a crystal of molecules, the gap in r²SCAN+rVV10 was typically 35 to 45% narrower than by G₀W₀ in our tests."], "structure": {"cell": {"a": 4.787, "b": 10.084, "c": 10.487}, "sites": [["C", "4a", 0.1228, 0.1979, 0.3503], ["C", "4a", 0.2382, 0.2147, 0.2164], ["H", "4a", 0.0314, 0.5106, 0.8664], ["H", "4a", 0.0265, 0.8477, 0.3875], ["H", "4a", 0.0334, 0.7883, 0.7184], ["H", "4a", 0.1047, 0.705, 0.1491], ["H", "4a", 0.1578, 0.4188, 0.2312], ["H", "4a", 0.1836, 0.1012, 0.3877], ["H", "4a", 0.206, 0.2737, 0.4142], ["H", "4a", 0.177, 0.6292, 0.5969], ["P", "4a", 0.1273, 0.0814, 0.1086], ["O", "4a", 0.1617, 0.1287, 0.9732], ["O", "4a", 0.1624, 0.5371, 0.3545], ["O", "4a", 0.1696, 0.0368, 0.6434], ["N", "4a", 0.1642, 0.3466, 0.1603]], "relaxed_in": "r²SCAN+rVV10", "starting_structure": "a measured one from the Crystallography Open Database"}, "values": {"r²SCAN_gap_without_the_coupling_eV": 6.42, "r²SCAN_gap_with_the_coupling_eV": 6.42, "valence_top_at": "near k = (0.42, 0, 0)", "conduction_bottom_at": "Γ", "valence_spin_splitting_meV": 3, "conduction_spin_splitting_meV": 0, "conduction_spin_splitting_coefficient_α_eV_Å": "under 0.05"}, "ground_state": {"method": "r²SCAN+rVV10", "program": "dft", "energy_above_hull_meV_per_atom": 70, "magnetic_order": "none"}, "notes_on_the_results": {"notes": ["Without the coupling, neither edge is a threefold level that lies clear of the other bands, so no split-off energy is given.", "Spins at the valence edge: the band's two branches lie 2.8 meV apart. The edge lies 0.109 Å⁻¹ from the zone-boundary point k = (0.5, 0, 0), where time reversal makes them meet, and 8.3 meV higher than the band there. That is more than the splitting, so the edge has been moved by something else, and no linear coefficient describes it.", "Spins at the conduction edge: the band's two branches lie within 1 meV of each other. Near Γ they have no splitting that is linear in k, or one with a coefficient under 0.05 eV Å."]}, "run_times": {"this_property": ["r²SCAN single point (60 atoms, 24 k-points): 30 s on 4 vCPUs (Intel Xeon).", "r²SCAN single point (60 atoms, 84 k-points): 23 s on 16 vCPUs (Intel Xeon).", "r²SCAN single point with band energies, 3 runs (60 atoms, 24 k-points): from 13 s (bands at 9 k-points) to 28 s (bands at 59 k-points) on 16 vCPUs (AMD EPYC), summing to 54 s.", "r²SCAN+SOC single point with band energies (60 atoms, 24 k-points, with a search for the band edges over many further k-points): 2.4 min on 16 vCPUs (AMD EPYC).", "Together these used 61 vCPU-minutes."]}}